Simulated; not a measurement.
{"formula": "BaYMgNbO6", "space_group": "P1", "property": "relaxed structure and formation energy", "method": {"name": "r²SCAN", "program": "dft", "known_error": "On oxides and halides in our tests, it missed measured formation enthalpies by 0.07 eV per atom and volumes by 1% on average. Its competing phases and elements may have used any of our builds. Put on one zero, their energies agreed within 0.13 meV per atom in nine of ten, but about one magnetic run in fifty ended in another state."}, "notes": ["A learned potential took the relaxation's first steps, and DFT finished it. No distortion of lower symmetry was looked for, except any that an order of spins or orbitals brings, so the crystal may be unstable against one.", "The hull is built from a list of measured and predicted phases of these elements, in the same method. Most of those were relaxed by a learned potential and then loosely by DFT, which in a few left the potential's cell as it was.", "In our tests the cohesive energies of 22 transition metals missed by 0.4 eV per atom on average, and a compound carries its elements' errors in proportion.", "A label such as O1 counts that element's sites, in the structure's order.", "Our list of phases has no other structure of this formula, so none was compared.", "In a wide-gap oxide of Ti, V, Nb, Ta, Mo or W, the gap in r²SCAN is typically 0 to 15% below the measured edge of absorption, by our tests."], "values": {"formation_energy_eV_per_atom": -3.256, "energy_above_hull_meV_per_atom": 87, "cohesive_energy_eV_per_atom": 6.39, "band_gap_eV": 3.95, "gap_is_direct": false, "least_direct_gap_eV": 4.08, "density_g_per_cm3": 5.7, "volume_Å3_per_atom": 12.8, "magnetic_order": "none", "dimensions_of_bonding": 3, "is_polar": true, "nearest_neighbours_Å": {"Nb–O": 1.95, "Mg–O": 2.08, "Y–O": 2.3, "Ba–O": 2.56}, "neighbours": {"Ba": "12 O at 2.56 to 3.14 Å", "Y": "6 O at 2.30 to 2.42 Å", "Mg": "6 O at 2.08 to 2.20 Å [MgO₆ octahedron, angles 77 to 99°]", "Nb": "6 O at 1.95 to 2.03 Å [NbO₆ octahedron, angles 78 to 101°]", "O1, O2, O5 and O6": "1 Nb at 1.96 to 2.03 Å, 1 Mg at 2.08 to 2.20 Å, 1 Y at 2.30 to 2.39 Å and 2 Ba at 2.72 to 3.00 Å", "O3": "1 Nb at 2.03 Å, 1 Mg at 2.09 Å, 1 Y at 2.34 Å and 2 Ba at 2.68 and 3.08 Å", "O4": "1 Nb at 1.95 Å, 1 Mg at 2.09 Å, 1 Y at 2.42 Å and 1 Ba at 2.56 Å"}, "shortest_distances_of_other_pairs_Å": {"Y–Nb": 3.31, "Y–Mg": 3.35, "Ba–Mg": 3.43, "Ba–Nb": 3.44, "Ba–Y": 3.79, "Mg–Nb": 3.95}, "lowest_mixture_of_other_formulas": [{"formula": "Ba3MgNb2O9", "space_group": "P-3m1", "share_of_atoms": 0.5, "formation_energy_eV_per_atom": -3.215, "structure_is_from": "the Materials Project"}, {"formula": "Y11Nb3O24", "space_group": "P1", "share_of_atoms": 0.317, "formation_energy_eV_per_atom": -3.681, "structure_is_by_analogy": true}, {"formula": "MgO", "space_group": "Fm-3m", "share_of_atoms": 0.133, "formation_energy_eV_per_atom": -2.973, "structure_is_from": "the Materials Project"}, {"formula": "YNbO4", "space_group": "C2/c", "share_of_atoms": 0.05, "formation_energy_eV_per_atom": -3.463, "structure_is_from": "the Materials Project"}], "energy_above_that_mixture_meV_per_atom": 87}, "structure": {"cell": {"a": 5.632, "b": 5.629, "c": 5.639, "alpha": 90.72, "beta": 118.94, "gamma": 119.8}, "sites": [["Ba", "1a", 0, 0, 0], ["Y", "1a", 0.003, 0.5294, 0.4745], ["Mg", "1a", 0.5039, 0.2551, 0.7528], ["Nb", "1a", 0.5042, 0.7502, 0.2547], ["O", "1a", 0.0132, 0.5259, 0.0676], ["O", "1a", 0.4436, 0.901, 0.9331], ["O", "1a", 0.4495, 0.5404, 0.5339], ["O", "1a", 0.5078, 0.4574, 0.0699], ["O", "1a", 0.6213, 0.1138, 0.4898], ["O", "1a", 0.9969, 0.9389, 0.4874]], "relaxed_in": "r²SCAN", "before_relaxation": {"source": "a calculated one from the Alexandria database", "space_group": "P1", "cell": {"a": 5.7, "b": 5.705, "c": 5.716, "alpha": 90.72, "beta": 118.94, "gamma": 119.86}, "sites": [["Ba", "1a", 0, 0, 0], ["Y", "1a", 0.0032, 0.531, 0.4729], ["Mg", "1a", 0.5043, 0.2561, 0.7531], ["Nb", "1a", 0.5056, 0.7509, 0.2551], ["O", "1a", 0.0122, 0.5251, 0.0695], ["O", "1a", 0.4412, 0.898, 0.9315], ["O", "1a", 0.4474, 0.54, 0.5349], ["O", "1a", 0.5098, 0.4566, 0.0719], ["O", "1a", 0.6274, 0.1178, 0.4915], ["O", "1a", 0.9998, 0.9378, 0.4884]]}}, "notes_on_the_results": {"notes": ["Through its 12 O, Ba shares faces with 1 Y, 4 Mg and 4 Nb, edges with 4 Y, and corners with 12 Ba and 1 Y. Through its 6 O, Y shares a face with 1 Ba, edges with 4 Ba, 2 Mg and 2 Nb, and corners with 1 Ba, 2 Mg and 2 Nb. Through its 6 O, Mg shares faces with 4 Ba, edges with 2 Y, and corners with 2 Y and 6 Nb. Through its 6 O, Nb shares faces with 4 Ba, edges with 2 Y, and corners with 2 Y and 6 Mg.", "The formation energy is relative to bcc Ba, hcp Y (ferromagnetic in r²SCAN, unlike the real metal; the moments lower that metal by about 40 meV per Y atom), hcp Mg, bcc Nb and O₂ molecules.", "No moments survive from a start with parallel spins.", "The band gap is indirect, from Γ to the zone-boundary point k = (0.5, 0, −0.5). The least direct gap lies at a point near k = (−0.37, 0.04, 0.36). Here k is in the reciprocal axes of the conventional cell."]}, "run_times": {"relaxation_and_ground_state": ["The learned potential PET-MAD, first guess at the structure, which DFT may not use (10 atoms): 14 s on 4 vCPUs (Intel Xeon).", "r²SCAN single point (10 atoms, 4×4×4 k-mesh, spin-polarised): 20 s on 4 vCPUs (AMD EPYC).", "r²SCAN single point (10 atoms, 7×7×7 k-mesh): 15 s on 16 vCPUs (AMD EPYC).", "r²SCAN relaxation (10 atoms, 4×4×4 k-mesh, 5 steps): 8 s on 16 vCPUs (AMD EPYC).", "r²SCAN single point with band energies (10 atoms, 4×4×4 k-mesh, bands at 245 k-points): 15 s on 16 vCPUs (AMD EPYC).", "r²SCAN single point with band energies, 3 runs (10 atoms, 4×4×4 k-mesh): from 10 s (bands at 15 k-points) to 16 s (bands at 53 k-points) on 4 vCPUs (AMD EPYC), summing to 39 s.", "Together these used 15 vCPU-minutes."]}}